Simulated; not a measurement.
{"formula": "C4H7BrINS2", "space_group": "Cc", "property": "orbital make-up of the electronic states", "method": {"name": "r²SCAN+rVV10, with Löwdin's projections of the states", "program": "our DFT code", "known_error": "In our tests on 61 crystals, our DFT code and VASP agreed within 0.05 eV on a centre and 1 point on a share nine times in ten, but another choice of orbitals often changes a share by 10 to 60% of itself, and typically moves a centre by 0.1 eV, or by 0.3 for an early metal's d and 0.7 for a metal's p."}, "notes": ["Our DFT code projects the states on free atoms' orbitals, made orthogonal by Löwdin's method, and our own script averages over energy, so counts and shares are approximate.", "A shell's centre is the mean energy of the middle 80% of its filled states, over all its element's atoms, and its marks are the means around their 10% and 90% points. Its count includes its share of the bonds, so a formally empty shell has one too.", "What a shell has below the lowest energy that is counted, as in the 2s bands of N, O and F, is left out, so its count can be short.", "Energies are from the valence-band top, and states are counted down to −12 eV. A shell may have gaps between its marks, so its centre is a mean and needn't be a level. Weight in a distant band can pull a mark far out, and the centre too.", "The shares of the highest filled and the lowest empty state are means over any states that are degenerate with them. Those within 0.3 eV can differ, since a flatter band nearby can outweigh that state.", "The rest of the states lies in shells that aren't named, such as most elements' outer s, or in no orbital, as between the atoms.", "These states are calculated without spin–orbit coupling, which would split Br 4p and I 5p.", "The remaining notes are on the crystal's structure and ground state.", "In a crystal of molecules, the gap in r²SCAN+rVV10 was typically 35 to 45% narrower than by G₀W₀ in our tests."], "values": {"filled_shells": {"C 2p": {"electrons_per_atom": 2.8, "centre_eV": -5.51, "lower_mark_eV": -8.8, "upper_mark_eV": -3.4}, "H 1s": {"electrons_per_atom": 0.7, "centre_eV": -5.51, "lower_mark_eV": -9.2, "upper_mark_eV": -2.7}, "N 2p": {"electrons_per_atom": 3.0, "centre_eV": -5.46, "lower_mark_eV": -9.8, "upper_mark_eV": -0.5}, "S 3p": {"electrons_per_atom": 4.0, "centre_eV": -2.8, "lower_mark_eV": -6.8, "upper_mark_eV": -0.5}, "I 5p": {"electrons_per_atom": 4.8, "centre_eV": -1.67, "lower_mark_eV": -4.3, "upper_mark_eV": -0.2}, "Br 4p": {"electrons_per_atom": 5.5, "centre_eV": -1.09, "lower_mark_eV": -2.9, "upper_mark_eV": -0.3}}, "shares_within_0.3_eV_of_the_valence_band_top_percent": {"I 5p": 34, "Br 4p": 28, "S 3p": 21, "N 2p": 10, "H 1s": 3, "C 2p": 3, "the rest": 1}, "shares_within_0.3_eV_of_the_conduction_band_bottom_percent": {"I 5p": 45, "S 3p": 24, "Br 4p": 19, "C 2p": 3, "H 1s": 1, "N 2p": 1, "the rest": 8}, "shares_of_the_highest_filled_state_percent": {"I 5p": 24, "S 3p": 21, "N 2p": 21, "Br 4p": 20, "H 1s": 7, "C 2p": 5, "the rest": 1}, "shares_of_the_lowest_empty_state_percent": {"I 5p": 44, "S 3p": 23, "Br 4p": 19, "C 2p": 4, "H 1s": 1, "N 2p": 1, "the rest": 8}}, "structure": {"cell": {"a": 15.274, "b": 5.824, "c": 12.001, "beta": 124.48}, "sites": [["C", "4a", 0, 0.0551, 0], ["C", "4a", 0.0308, 0.2161, 0.116], ["C", "4a", 0.3747, 0.1464, 0.3883], ["C", "4a", 0.398, 0.4084, 0.2474], ["H", "4a", 0.0469, 0.128, 0.2055], ["H", "4a", 0.0684, 0.0131, -0.0028], ["H", "4a", 0.0988, 0.322, 0.1429], ["H", "4a", 0.3144, 0.3819, 0.1677], ["H", "4a", 0.4151, 0.4083, 0.7579], ["H", "4a", 0.4475, 0.3189, 0.2218], ["H", "4a", 0.4645, 0.3943, 0.0041], ["N", "4a", 0.4215, 0.3243, 0.3753], ["S", "4a", 0.2832, 0.0142, 0.7525], ["S", "4a", 0.4179, 0.0913, 0.5539], ["I", "4a", 0.2073, 0.2844, 0.8496], ["Br", "4a", 0.1177, 0.4273, 0.4423]], "relaxed_in": "r²SCAN+rVV10", "starting_structure": "a measured one from the Crystallography Open Database"}, "ground_state": {"method": "r²SCAN+rVV10", "program": "our DFT code", "energy_above_hull_meV_per_atom": 165, "magnetic_order": "none"}, "notes_on_the_results": {"notes": ["The remaining notes are on the crystal's structure and ground state.", "Its volume ends 6% smaller than in the measured structure from which it began. The calculation leaves out thermal and zero-point expansion."]}, "run_times": {"this_property": ["Our DFT code, r²SCAN+rVV10 single point with density of states (32 atoms, 5×5×5 k-mesh, 11×11×11 k-mesh for the density of states): 3.1 min on 16 vCPUs (AMD EPYC)."]}}